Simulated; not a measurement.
{"material": "amorphous SiO₂/largely crystalline HfO₂ with an oxide layer of 50% Ag and 50% Sn", "family": "dipole layers between amorphous silica and largely crystalline hafnia", "design": {"dopant": "Ag", "codopant": "Sn", "share": 50}, "added_cations_1e14_per_cm2": {"Ag": 3.63, "Sn": 3.63}, "method": "Learned potentials made this structure. NEP89 quenched the two films, and PET-MAD relaxed them, and then, with every mass set to 25 u, melted the middle of the stack at 5000 K, held it at 3200 K for 4.5 ps, cooled it to 1400 K in 9 ps and then to 100 K, and relaxed it. r²SCAN at 500 eV (PAW, Γ point, dipole correction) then relaxed it for up to 12 steps, towards 0.12 eV/Å. Atoms tagged 0 stayed where the potentials put them, and those tagged 2 moved as one body. The undoped stacks' and crystalline oxides' values were calculated beforehand in the DFT code, with the same PAW files. A threshold shift is the vacuum step of a blank, which is the same stack with a layer of HfO₂, less this stack's.", "check_against_measurements": "This method missed its check: for six elements, differences between mean shifts were 0.32 V off, where 0.25 was allowed and predicting no change gives 0.44. That supports a large change's direction, and not its size. The other quantities are unchecked. No measured shift was compared for Ag. No measured shift was compared for Sn.", "limits": "There is no silicon channel, gate metal or fixed charge, and the layer was put at the interface by hand. The potentials have no explicit long-range electrostatics. PET-MAD's energies favour large dipoles more than r²SCAN's do, so it probably exaggerates differences between layers. The slab's free faces can set its gap. The melt's height is fixed by an assumed volume for each oxide, which the added thickness mostly repeats.", "note": "This is one small glass. Its step scatters from glass to glass by 0.6 to 1.2 V, depending on the layer, so only the mean of many is a prediction. A state's shares are as the DFT code divides it among the atoms, and another division would give other shares.", "zero_of_the_shifts": "The blank only adds HfO₂ to HfO₂, which should shift nothing, yet its vacuum step lies 0.26 ± 0.05 V from that of the stack with no layer, for an unknown cause. So the zero of these shifts is unsure by about that much, and those from the blank were mostly more negative than the measured ones.", "threshold_shift_of_all_cells_V": {"mean": -0.548, "standard_error": 0.089, "cells": 108, "mean_from_the_stack_with_no_layer": -0.274}, "r2SCAN": {"vacuum_step_hafnia_less_silica_eV": -1.207, "slab_gap_eV": 2.351, "highest_filled_state_shares": {"O": 0.41, "Si": 0.0, "Hf": 0.02, "Sn": 0.01, "Ag": 0.55}, "lowest_empty_state_shares": {"O": 0.52, "Si": 0.03, "Hf": 0.04, "Sn": 0.17, "Ag": 0.25}, "threshold_shift_V": -0.41, "largest_force_left_eV_per_angstrom": 0.07, "dopants": {"Ag": {"effective_coordination_number": 3.31, "oxygen_bond_angstrom": 2.321, "share_of_its_oxygens_on_Si": 0.08, "share_of_its_oxygens_on_Hf": 0.85}, "Sn": {"effective_coordination_number": 4.42, "oxygen_bond_angstrom": 1.984, "share_of_its_oxygens_on_Si": 0.44, "share_of_its_oxygens_on_Hf": 0.56}}, "Si_O_Si_bridges": 44, "oxygens_on_one_Si": 8, "O_O_bonds": 0}, "structure_from_the_learned_potentials": {"cell_angstrom": [10.5, 10.5, 29.0], "elements": "O O O O Si O Si O O O O O Si O O Si Si Si O Si Si O O O Si O Si O O Si O O O Si O O O O O Si Si O O Si O O O O O Si Si O O O O O O Si Si O Si O O O Si Si O O Si O O Si O O Hf Hf O O O O O O O O O Hf Hf O Hf O Hf Hf Hf Hf O O Hf O Hf O O O O O O O O Hf Hf O Hf Hf Hf O O O Hf O O O O O O Hf O Hf O O O O O O Hf Hf O O O Hf O O O O Hf Hf O O O Sn O Ag Sn Ag Ag O O O O Sn Ag Sn O O", "tags": "101100001101111010111001000011101101111100010001011101000000111001010010112112121122211212111222212212111212222211222221211211111212212111122212111111111111111111", "positions_angstrom": [[2.634, 7.699, 10.168], [8.443, 6.073, 7.821], [7.505, 4.032, 12.998], [6.996, 9.435, 14.615], [9.724, 2.888, 8.302], [2.887, 0.908, 8.007], [4.263, 3.494, 6.975], [10.034, 6.24, 5.811], [0.766, 9.368, 10.102], [5.307, 10.317, 11.987], [4.219, 4.968, 6.308], [9.751, 6.749, 10.164], [3.479, 1.823, 9.22], [3.26, 6.42, 12.552], [2.421, 5.047, 10.226], [7.697, 0.242, 5.832], [2.71, 3.77, 11.222], [8.454, 5.959, 6.188], [6.994, 1.663, 10.91], [4.594, 5.678, 11.981], [6.364, 4.641, 13.96], [3.634, 6.554, 8.17], [2.22, 6.694, 6.005], [2.027, 3.552, 12.696], [1.938, 1.7, 6.92], [7.77, 4.581, 5.598], [6.352, 8.117, 6.092], [4.83, 7.526, 5.947], [7.998, 4.924, 10.433], [5.943, 0.461, 10.632], [9.283, 2.905, 11.684], [3.028, 2.708, 6.219], [8.911, 8.848, 8.97], [9.003, 5.58, 9.287], [8.655, 2.882, 7.115], [9.223, 1.792, 9.417], [5.481, 4.517, 17.53], [5.774, 5.868, 13.032], [2.545, 2.339, 10.455], [8.643, 1.619, 10.929], [7.491, 9.409, 8.475], [9.236, 10.458, 5.389], [0.541, 7.594, 7.906], [1.73, 8.581, 11.134], [6.641, 9.567, 5.36], [3.904, 3.24, 8.567], [10.012, 4.357, 8.937], [6.67, 9.791, 9.81], [6.643, 8.289, 7.675], [3.339, 6.34, 9.72], [8.6, 4.354, 11.879], [2.665, 9.563, 12.023], [7.672, 0.173, 7.466], [0.775, 7.677, 12.101], [0.144, 10.117, 7.673], [0.609, 8.67, 5.505], [5.844, 3.1, 6.804], [0.024, 8.908, 8.754], [0.727, 7.261, 6.306], [7.322, 1.73, 5.28], [9.824, 6.976, 11.802], [4.267, 4.06, 11.764], [4.786, 6.238, 10.478], [1.306, 0.767, 5.748], [0.179, 10.134, 6.043], [3.948, 10.128, 12.867], [0.671, 2.4, 7.721], [8.66, 7.879, 12.464], [3.73, 6.478, 6.572], [7.495, 7.1, 5.546], [4.71, 1.003, 9.783], [7.357, 3.101, 6.186], [7.437, 3.499, 18.956], [3.436, 3.602, 18.675], [7.441, 7.119, 23.292], [1.681, 3.175, 19.706], [10.268, 0.436, 17.918], [8.588, 1.869, 23.72], [5.92, 7.802, 16.917], [8.915, 3.62, 21.907], [7.401, 6.208, 18.553], [9.951, 8.991, 20.172], [3.338, 5.365, 23.717], [0.941, 3.616, 21.714], [0.902, 8.868, 23.672], [0.811, 10.465, 19.525], [0.1, 5.41, 18.072], [8.59, 8.867, 23.72], [5.483, 3.684, 19.471], [6.189, 3.621, 21.707], [2.037, 7.874, 17.119], [3.529, 4.796, 16.898], [2.762, 7.036, 19.99], [7.441, 3.619, 23.293], [3.344, 8.872, 23.716], [6.148, 8.87, 23.661], [4.78, 8.871, 22.187], [10.222, 7.54, 17.905], [10.032, 8.869, 22.198], [3.343, 1.869, 23.716], [1.89, 8.641, 19.078], [3.66, 3.619, 21.899], [9.241, 5.318, 16.708], [1.721, 5.804, 16.985], [3.435, 9.083, 16.486], [3.664, 7.12, 21.907], [9.907, 10.185, 14.495], [4.78, 1.871, 22.186], [7.444, 0.118, 23.293], [0.899, 1.87, 23.675], [10.032, 1.87, 22.199], [2.194, 3.618, 23.297], [5.361, 9.355, 15.979], [2.292, 1.291, 19.385], [8.913, 7.122, 21.902], [6.143, 5.37, 23.664], [2.194, 7.119, 23.297], [6.19, 7.118, 21.705], [0.942, 7.122, 21.713], [4.818, 5.578, 20.093], [3.663, 0.122, 21.9], [1.81, 5.373, 19.711], [3.612, 0.982, 13.662], [2.198, 0.119, 23.298], [5.56, 0.11, 17.503], [6.088, 10.472, 19.483], [8.26, 2.687, 16.697], [7.778, 0.794, 19.274], [5.106, 1.792, 20.043], [0.896, 5.373, 23.665], [4.651, 8.661, 20.035], [8.586, 5.372, 23.716], [4.777, 5.369, 22.189], [5.703, 7.226, 18.836], [6.148, 1.872, 23.66], [10.336, 1.827, 20.147], [9.731, 5.712, 19.944], [9.035, 2.008, 18.458], [7.133, 8.635, 19.36], [8.916, 0.119, 21.907], [0.942, 0.118, 21.717], [6.191, 0.118, 21.707], [8.855, 7.473, 19.444], [10.028, 5.372, 22.192], [1.404, 7.866, 15.167], [6.967, 5.269, 15.295], [8.976, 0.24, 11.7], [8.474, 9.662, 13.296], [3.892, 6.043, 15.387], [3.627, 1.344, 17.494], [7.486, 4.542, 17.127], [7.993, 7.299, 15.425], [9.839, 9.112, 16.375], [2.956, 3.177, 15.837], [4.27, 8.948, 13.976], [9.676, 5.467, 12.401], [0.321, 3.419, 18.281], [3.446, 2.922, 13.962], [9.124, 1.428, 15.317], [3.018, 7.351, 14.242], [3.639, 6.853, 18.165], [5.295, 3.484, 14.299]]}, "structure_after_r2SCAN": {"cell_angstrom": [10.5, 10.5, 29.0], "elements": "O O O O Si O Si O O O O O Si O O Si Si Si O Si Si O O O Si O Si O O Si O O O Si O O O O O Si Si O O Si O O O O O Si Si O O O O O O Si Si O Si O O O Si Si O O Si O O Si O O Hf Hf O O O O O O O O O Hf Hf O Hf O Hf Hf Hf Hf O O Hf O Hf O O O O O O O O Hf Hf O Hf Hf Hf O O O Hf O O O O O O Hf O Hf O O O O O O Hf Hf O O O Hf O O O O Hf Hf O O O Sn O Ag Sn Ag Ag O O O O Sn Ag Sn O O", "tags": "101100001101111010111001000011101101111100010001011101000000111001010010112112121122211212111222212212111212222211222221211211111212212111122212111111111111111111", "positions_angstrom": [[2.744, 7.73, 10.19], [8.443, 6.073, 7.821], [7.649, 3.992, 13.015], [7.136, 9.563, 14.531], [9.724, 2.888, 8.302], [2.887, 0.908, 8.007], [4.263, 3.494, 6.975], [10.034, 6.24, 5.811], [0.805, 9.348, 10.088], [5.322, 10.414, 11.955], [4.219, 4.968, 6.308], [9.802, 6.752, 10.144], [3.504, 1.819, 9.215], [3.407, 6.395, 12.555], [2.492, 5.056, 10.249], [7.697, 0.242, 5.832], [2.796, 3.775, 11.236], [8.454, 5.959, 6.188], [7.048, 1.696, 10.897], [4.725, 5.66, 11.947], [6.506, 4.65, 13.941], [3.634, 6.554, 8.17], [2.22, 6.694, 6.005], [2.132, 3.58, 12.719], [1.938, 1.7, 6.92], [7.77, 4.581, 5.598], [6.352, 8.117, 6.092], [4.83, 7.526, 5.947], [8.042, 4.939, 10.456], [5.986, 0.507, 10.607], [9.38, 2.903, 11.631], [3.028, 2.708, 6.219], [8.912, 8.84, 8.966], [9.021, 5.591, 9.287], [8.655, 2.882, 7.115], [9.238, 1.774, 9.388], [5.722, 4.616, 17.499], [5.942, 5.843, 12.958], [2.62, 2.332, 10.485], [8.693, 1.625, 10.907], [7.491, 9.409, 8.475], [9.236, 10.458, 5.389], [0.541, 7.594, 7.906], [1.797, 8.6, 11.126], [6.641, 9.567, 5.36], [3.904, 3.24, 8.567], [10.012, 4.357, 8.937], [6.701, 9.804, 9.82], [6.643, 8.289, 7.675], [3.403, 6.351, 9.731], [8.701, 4.346, 11.869], [2.706, 9.604, 12.024], [7.672, 0.173, 7.466], [0.868, 7.656, 12.078], [0.144, 10.117, 7.673], [0.609, 8.67, 5.505], [5.844, 3.1, 6.804], [0.024, 8.908, 8.754], [0.727, 7.261, 6.306], [7.322, 1.73, 5.28], [9.916, 6.963, 11.781], [4.368, 4.046, 11.741], [4.872, 6.222, 10.44], [1.306, 0.767, 5.748], [0.179, 10.134, 6.043], [3.998, 10.178, 12.859], [0.671, 2.4, 7.721], [8.761, 7.871, 12.446], [3.73, 6.478, 6.572], [7.495, 7.1, 5.546], [4.787, 1.03, 9.697], [7.357, 3.101, 6.186], [7.68, 3.548, 18.882], [3.7, 3.67, 18.648], [7.716, 7.192, 23.244], [1.925, 3.26, 19.657], [10.555, 0.506, 17.854], [8.864, 1.942, 23.672], [6.192, 7.886, 16.843], [9.19, 3.693, 21.859], [7.658, 6.269, 18.515], [10.211, 9.068, 20.123], [3.613, 5.438, 23.669], [1.216, 3.689, 21.666], [1.177, 8.941, 23.624], [1.067, 10.535, 19.478], [0.321, 5.49, 18.006], [8.865, 8.94, 23.672], [5.736, 3.755, 19.431], [6.464, 3.694, 21.659], [2.296, 7.953, 17.086], [3.762, 4.887, 16.882], [3.033, 7.11, 19.95], [7.716, 3.692, 23.245], [3.619, 8.946, 23.668], [6.423, 8.943, 23.613], [5.055, 8.944, 22.138], [10.418, 7.605, 17.871], [10.307, 8.942, 22.15], [3.618, 1.942, 23.668], [2.143, 8.713, 19.029], [3.935, 3.692, 21.851], [9.461, 5.38, 16.635], [1.956, 5.886, 16.949], [3.67, 9.155, 16.431], [3.94, 7.193, 21.859], [10.108, 10.199, 14.4], [5.055, 1.944, 22.138], [7.719, 0.191, 23.245], [1.174, 1.944, 23.626], [10.307, 1.943, 22.151], [2.469, 3.691, 23.248], [5.591, 9.436, 15.925], [2.541, 1.379, 19.358], [9.188, 7.195, 21.853], [6.418, 5.443, 23.616], [2.469, 7.192, 23.249], [6.466, 7.191, 21.657], [1.218, 7.195, 21.665], [5.07, 5.662, 20.046], [3.938, 0.195, 21.852], [2.076, 5.451, 19.646], [3.669, 1.019, 13.686], [2.473, 0.192, 23.25], [5.799, 0.173, 17.461], [6.356, 10.547, 19.427], [8.516, 2.743, 16.622], [8.049, 0.844, 19.173], [5.388, 1.861, 19.99], [1.171, 5.446, 23.617], [4.898, 8.711, 19.983], [8.861, 5.445, 23.668], [5.052, 5.442, 22.14], [5.965, 7.297, 18.764], [6.423, 1.945, 23.612], [10.578, 1.9, 20.09], [9.988, 5.767, 19.896], [9.313, 2.072, 18.38], [7.381, 8.7, 19.322], [9.191, 0.192, 21.859], [1.217, 0.191, 21.669], [6.466, 0.191, 21.659], [9.099, 7.539, 19.44], [10.303, 5.445, 22.144], [1.61, 7.918, 15.149], [7.134, 5.297, 15.255], [9.032, 0.24, 11.654], [8.635, 9.663, 13.256], [4.14, 6.107, 15.349], [3.836, 1.411, 17.425], [7.719, 4.585, 17.067], [8.253, 7.311, 15.48], [10.078, 9.188, 16.321], [3.121, 3.269, 15.837], [4.409, 8.987, 13.917], [9.79, 5.452, 12.373], [0.569, 3.502, 18.225], [3.562, 2.961, 13.967], [9.318, 1.448, 15.241], [3.208, 7.378, 14.214], [3.895, 6.921, 18.103], [5.419, 3.507, 14.281]]}, "run_times": ["melt and quench of 2 cells with the learned potential PET-MAD, 64 runs (162 atoms): 2,588 to 4,811 s each on 4 vCPUs (AMD EPYC, Intel Xeon).", "r²SCAN relaxation, 127 runs (162 atoms): 123 to 1,212 s each on 16 vCPUs (AMD EPYC, Intel Xeon).", "HSE06 single point, 3 runs (162 atoms): 427 to 565 s each on 16 vCPUs (AMD EPYC)."]}